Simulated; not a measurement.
{"formula": "ScHfCoSi2", "space_group": "C2/m", "property": "orbital make-up of the electronic states", "method": {"name": "r²SCAN, with Löwdin's projections of the states", "program": "our DFT code", "known_error": "In our tests on 61 crystals, our DFT code and VASP agreed within 0.05 eV on a centre and 1 point on a share nine times in ten, but another choice of orbitals often changes a share by 10 to 60% of itself, and typically moves a centre by 0.1 eV, or by 0.3 for an early metal's d and 0.7 for a metal's p."}, "notes": ["Our DFT code projects the states on free atoms' orbitals, made orthogonal by Löwdin's method, and our own script averages over energy, so counts and shares are approximate.", "A shell's centre is the mean energy of the middle 80% of its filled states, over all its element's atoms, and its marks are the means around their 10% and 90% points. Its count includes its share of the bonds, so a formally empty shell has one too.", "Energies are from the Fermi level, and states are counted down to −12 eV, or −17 for Sc 3d, Hf 5d and Si 3p. A shell may have gaps between its marks, so its centre is a mean and needn't be a level. Weight in a distant band can pull a mark far out, and the centre too.", "Densities of states are of both spins, and are converged to about 5%, except beside narrow peaks and in dips. Those at the Fermi level are averaged over about 0.1 eV, so beside a steep edge they take in its tail.", "The rest of the states lies in shells that aren't named, such as most elements' outer s, or in no orbital, as between the atoms. Most metals' empty p shells aren't projected on, so their neighbours' counts and shares take in part of that weight.", "The d shell of Sc is wide enough to take in part of the neighbours' states, so its weight in the filled states and at the Fermi level can be too high.", "These states are calculated without spin–orbit coupling, which would split Hf 5d.", "The remaining notes are on the crystal's structure and ground state.", "r²SCAN puts the magnetic metals Cr, Fe and Co too low in energy beside many of their compounds, so one that has been made can seem unstable, most of all where that element is among its competing phases.", "r²SCAN can give a metal moments that are too large, or that the real one lacks, and can choose the wrong order."], "caution": "The crystal's structure or ground state is in some doubt; see the notes after the results.", "structure": {"cell": {"a": 9.734, "b": 3.902, "c": 9.353, "beta": 118.64}, "sites": [["Sc", "4i", 0.0022, 0, 0.1739], ["Hf", "4i", 0.1852, 0, 0.5993], ["Co", "4i", 0.2757, 0, 0.1285], ["Si", "4i", 0.3533, 0, 0.9304], ["Si", "4i", 0.4869, 0, 0.6246]], "relaxed_in": "r²SCAN", "starting_structure": "a guess, made by putting other elements into a known structure and scaling its cell"}, "values": {"filled_shells": {"Sc 3d": {"electrons_per_atom": 2.0, "centre_eV": -2.26, "lower_mark_eV": -6.5, "upper_mark_eV": -0.3}, "Hf 5d": {"electrons_per_atom": 3.2, "centre_eV": -2.08, "lower_mark_eV": -6.4, "upper_mark_eV": -0.3}, "Co 3d": {"electrons_per_atom": 8.0, "centre_eV": -2.03, "lower_mark_eV": -3.7, "upper_mark_eV": -0.7}, "Si 3p": {"electrons_per_atom": 3.1, "centre_eV": -3.41, "lower_mark_eV": -6.3, "upper_mark_eV": -1.3}}, "states_at_the_fermi_level_per_eV_per_atom": 0.41, "mean_states_per_eV_per_atom_in_ranges_from_the_fermi_level": {"−1.5 to 0 eV": 0.79, "−0.3 to 0 eV": 0.62, "0 to 0.3 eV": 0.37, "0 to 1.5 eV": 0.48}, "shares_at_the_fermi_level_percent": {"Hf 5d": 30, "Co 3d": 29, "Sc 3d": 20, "Si 3p": 14, "the rest": 7}, "states_at_the_fermi_level_per_eV_per_atom_of_its_element": {"Sc 3d": 0.41, "Hf 5d": 0.6, "Co 3d": 0.59, "Si 3p": 0.15}}, "ground_state": {"method": "r²SCAN", "program": "our DFT code", "energy_above_hull_meV_per_atom": 3, "magnetic_order": "ferromagnetic", "kind_of_order_is_decided_in_this_method": false}, "notes_on_the_results": {"notes": ["Within 1.5 eV of the Fermi level the density of states, per eV and atom and averaged over about 0.1 eV, is highest (1.35) at the lower end of that range. Within 1.5 eV of the Fermi level it is lowest (0.36) at +0.10 eV.", "The remaining notes are on the crystal's structure and ground state.", "The magnetic order is undecided, since the lowest states are too close to rank with confidence."]}, "run_times": {"this_property": ["Our DFT code, r²SCAN single point with density of states (10 atoms, 10×10×10 k-mesh, 19×19×19 k-mesh for the density of states, spin-polarised): 4.1 min on 16 vCPUs (AMD EPYC)."]}}